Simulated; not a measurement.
{"property": "capture of carriers at a defect's level", "host": "Hf₀.₅Zr₀.₅O₂ in hafnia's polar orthorhombic form, with Hf and Zr in alternate (001) planes", "formula": "HfZrO4", "space_group": "Pc", "defect": "C on a site of O next to Ti on a site of Hf", "symbol": "C_O–Ti_Hf", "level": "(0/-1)", "lies_on": "site 2 of O's 4 kinds (2 Hf and 1 Zr at a mean 2.11 Å in the crystal)", "method": "Every value is calculated by DFT, and not measured, in our plane-wave PAW DFT code. Each is under its method's name: the screened hybrid HSE06; DD-r²SCAN, which is r²SCAN with a share of 1/ε∞ = 0.205 of unscreened exact exchange; the middle-range hybrid HISS; or plain r²SCAN, whose gap is too narrow. The cell has 144 sites, on r²SCAN's lattice, with one mean-value k-point and smooth cutoffs centred on 510 eV (HSE06 and HISS) and 540 eV (DD-r²SCAN and r²SCAN). Each charge's start came from a search of many sites, shapes and spins in r²SCAN and HSE06, on an earlier build. HSE06 relaxed those starts. To find two states that a downhill path joins, one charge's structure is then given the other charge and relaxed. Each method relaxed both states at those spins, and followed each along the line through the minima, with closed shells kept unpolarised. Lower electronic states were searched for at both minima's structures, and not at the other points. The points take a looser SCF tolerance than the default, which moved a test's energy by under 0.2 meV. Where the carrier leaves its orbital on the defect, the difference of the two curves is extended as a straight line. Levels have Kumagai and Oba's correction (Phys. Rev. B 89, 195205), and count from that method's own band edges. The ions beyond the cell are added, as a second vibration that a point charge displaces, to the relaxation energies, Huang–Rhys factors, light, barriers and cross-sections. Cross-sections follow Alkauskas, Yan and Van de Walle (Phys. Rev. B 90, 075202), on each method's anharmonic curves. All take HSE06's electron–phonon coupling with the bands within 26 meV of the edge, uncorrected for the cell's charge, and a point charge's Sommerfeld factor at HSE06's harmonic mean mass. That analysis is by our own code. There is no spin–orbit coupling, dispersion term, vibrational entropy or narrowing of the gap by vibrations.", "lab_check": {"result": "This kind missed most of the marks that were set before it was compared with measurements. Only its levels passed. The figures are HSE06's, mostly for Si, Ge and GaN, and no gate oxide or silicon nitride was checked.", "levels": "Passed in HSE06 and DD-r²SCAN, and missed in the other two. 55 of 57 were found, and missed by 0.13 eV on average (10% of the gap), and by up to 0.67. DD-r²SCAN's missed by 0.13, HISS's by 0.18 and r²SCAN's by 0.28. Differences within a host missed by 0.14 eV, which is 90% of their mean size, though those over 0.2 eV had the right sign in 93% of pairs. The only three in oxides (Ga₂O₃ and ZnO) were all about 0.4 eV too shallow (34 to 71% of their depth). HSE06's gaps of GaN and AlN are 8% too narrow, and the other hybrids' 5 to 16% too wide. Oxides' gaps may be further off.", "relaxation_energies": "Missed. 20 were too large by 0.17 eV on average (53% of the measured mean), as an offset and not a factor, and the other hybrids' were larger still. In GaN about 0.07 eV of that comes from how the measured ones are defined. Changes within a host were good to 28%, and those over 0.1 eV had the right sign in 96% of pairs. Ten phonon energies were 37% too low, largely as they leave out the ions beyond the cell.", "light": "Missed. All 16 energies were too low, by 0.45 eV on average (17%; DD-r²SCAN's missed by 12% and HISS's by 11%) and by up to 1.3 in ZnO, though changes over 0.2 eV within a host all had the right sign. Ten widths in GaN were within 11% on average, but their order was unreliable.", "cross_sections": "Missed badly. 30 of 44 got a value. The 16 that release under three times their relaxation energy were off by a median factor of 10, and by up to 10⁵. The other 14 were off by a median factor of about 6,000, and by up to 10¹⁰ or more, nearly all too low, as were all 7 at attractive centres.", "barriers": "Missed. The cross-sections' own had a value for only 11, which missed by 0.02 eV on average, or as much as their size. Of the 16 classical barriers on the curves, 8 were under 0.1 eV, and the rest were 0.12 to 2.3 eV. So a high barrier or a small cross-section here doesn't show that the real capture is slow."}, "known_error": "A random sample, of 69 levels of 25 defects, was repeated in HSE06 in a cell about twice as large, at one k-point. In gaps over 2 eV the levels moved by 0.3% of the gap on average, the relaxation energies by 1.5% of their mean and the barriers by 5% of theirs. In narrower gaps those were 1.3%, 7% and 27%, the last mostly in a few cases. Cross-sections typically moved under twofold, but at worst by over 10⁵ (in Ge). By the later, fuller set of those repeats, about one in nine distances between the minima, and one in seven Huang–Rhys factors, moved by 10% or more. Searching 26 crossings in all coordinates changed their barriers by about 20% of their mean, and lowered 5 by over 0.1 eV. In a small cell, VASP's HSE06 repeated 172 sums of the two relaxation energies to 0.3% of their mean in the wider gaps, and to 0.5% in the narrower. In one more it ended in another electronic state, and was 55% higher. A barrier that rests on an extended curve is rough. Searching 61 defects again, with three times the random moves, found a lower state at 7 of their 183 stable charges (4%).", "definitions": "Q is the mass-weighted distance along the straight line from the higher charge's minimum (x = 0) to the lower's (x = 1). A charge's relaxation energy is its energy at the other's structure above its own minimum. Its phonon energy is from the cell's curvature along Q about that minimum, and its Huang–Rhys factor counts the phonons in its relaxation. A barrier on the curves is the least classical energy at which the two states meet, with the carrier at its band's edge. Tunnelling or a crossing off the line can make a real activation energy far lower, and a repulsive centre's field adds to it. Marcus's is (released − λ)²/4λ, for the mean relaxation energy λ, where the two are within twofold. A capture is inverted if it releases more than the final charge's relaxation energy. Light's energies are vertical ones, between the level and that band's edge. They're given where they lie in the gap and both charges keep the carrier on the defect, and don't show that it glows. A width is at half height, for a Gaussian. It takes one vibration along the line for all those in the cell, and so is narrower than they would give wherever soft and stiff ones both take part. A cross-section is for direct capture by many phonons alone, into one final structure, and is the coefficient over √(3kT/m), with the density-of-states mass. It leaves out capture through excited or hydrogen-like states, other vibrations, Auger capture and light, so a real one can be far larger. The carrier is taken to be in its band, though many oxides trap holes by themselves. A host's atom between the sites, with an empty site beside it, has sometimes just swung aside by about 1 Å, with its bonds whole. A small v is a vacancy.", "notes_with_values_in_HSE06_unless_they_name_another_method": ["In this host HSE06 traps a hole with no defect, about 0.35 eV from its band's edge. So a defect binds one only by as much as its level is deeper than that.", "Some of these results are doubtful; see the notes after them."], "band_gap_eV": {"HSE06": 5.62, "DD-r²SCAN": 6.33, "HISS": 6.49, "r²SCAN": 4.47}, "level_above_valence_band_eV": {"HSE06": 2.66, "DD-r²SCAN": 2.92, "HISS": 3.23, "r²SCAN": 1.86}, "distance_between_the_minima_u½Å": {"HSE06": 2.29, "DD-r²SCAN": 2.28, "HISS": 2.32, "r²SCAN": 2.11}, "longest_move_of_an_atom_Å": {"HSE06": 0.2, "DD-r²SCAN": 0.2, "HISS": 0.21, "r²SCAN": 0.18}, "part_of_each_relaxation_energy_from_ions_beyond_the_cell_eV": 0.29, "states": [{"charge": 0, "net_spin_μB": 0, "structure_in_HSE06": "One C lies on a 3-fold site of O, with 1 Ti at 1.99 Å, 1 Hf at 2.33 Å, 1 Zr at 2.35 Å and 8 O at 2.54 to 2.93 Å. One Ti lies on a 7-fold site of Hf, with 1 C at 1.99 Å and 6 O at 1.99 to 2.19 Å. Those two atoms are 1.99 Å apart.", "relaxation_energy_eV": {"HSE06": 1.07, "DD-r²SCAN": 1.09, "HISS": 1.17, "r²SCAN": 0.95}, "phonon_energy_meV": {"HSE06": 36, "DD-r²SCAN": 37, "HISS": 38, "r²SCAN": 36}, "Huang_Rhys_factor": {"HSE06": 25.0, "DD-r²SCAN": 25.0, "HISS": 27.0, "r²SCAN": 22.0}}, {"charge": -1, "net_spin_μB": 1, "structure_in_HSE06": "One C lies on a 3-fold site of O, with 1 Ti at 1.89 Å, 1 Hf at 2.25 Å, 1 Zr at 2.27 Å and 6 O at 2.67 to 2.91 Å. One Ti lies on a 7-fold site of Hf, with 1 C at 1.89 Å and 6 O at 2.05 to 2.43 Å. Those two atoms are 1.89 Å apart.", "relaxation_energy_eV": {"HSE06": 1.07, "DD-r²SCAN": 1.09, "HISS": 1.15, "r²SCAN": 0.99}, "phonon_energy_meV": {"HSE06": 35, "DD-r²SCAN": 36, "HISS": 37, "r²SCAN": 37}, "Huang_Rhys_factor": {"HSE06": 26.0, "DD-r²SCAN": 26.0, "HISS": 27.0, "r²SCAN": 23.0}}], "electron_capture": {"reaction": "C_O–Ti_Hf(0) + e⁻ → C_O–Ti_Hf(-1)", "centre": "neutral", "energy_released_eV": {"HSE06": 2.96, "DD-r²SCAN": 3.41, "HISS": 3.27, "r²SCAN": 2.61}, "Marcus's_barrier_eV": {"HSE06": 0.84, "DD-r²SCAN": 1.23, "HISS": 0.95, "r²SCAN": 0.7}, "emitted_light_eV": {"HSE06": 1.89, "DD-r²SCAN": 2.31, "HISS": 2.12, "r²SCAN": 1.62}, "its_width_at_0_K_eV": {"HSE06": 0.53, "DD-r²SCAN": 0.54, "HISS": 0.55, "r²SCAN": 0.52}, "absorbed_light_that_frees_the_carrier_eV": {"HSE06": 4.03, "DD-r²SCAN": 4.5, "HISS": 4.44, "r²SCAN": 3.56}, "direct_multiphonon_cross_section_at_300_K_cm²": {"HSE06": 1.1e-23, "DD-r²SCAN": "under 1e-24", "HISS": "under 1e-24", "r²SCAN": 5.8e-22}, "in_HSE06": {"coupling_eV_per_u½Å": 0.0083, "coupling_taken_at": "C_O–Ti_Hf(-1)", "Sommerfeld_factor_at_300_K": 1.0, "coefficient_at_300_K_cm³_per_s": 9.2e-17, "cross_section_cm²": {"150 K": 1.1e-24, "450 K": 1.4e-22}, "its_activation_energy_near_300_K_eV": 0.14}}, "hole_capture": {"reaction": "C_O–Ti_Hf(-1) + h⁺ → C_O–Ti_Hf(0)", "centre": "attractive", "energy_released_eV": {"HSE06": 2.66, "DD-r²SCAN": 2.92, "HISS": 3.23, "r²SCAN": 1.86}, "Marcus's_barrier_eV": {"HSE06": 0.59, "DD-r²SCAN": 0.77, "HISS": 0.92, "r²SCAN": 0.2}, "emitted_light_eV": {"HSE06": 1.59, "DD-r²SCAN": 1.83, "HISS": 2.05, "r²SCAN": 0.91}, "its_width_at_0_K_eV": {"HSE06": 0.52, "DD-r²SCAN": 0.53, "HISS": 0.55, "r²SCAN": 0.5}, "absorbed_light_that_frees_the_carrier_eV": {"HSE06": 3.73, "DD-r²SCAN": 4.02, "HISS": 4.38, "r²SCAN": 2.84}, "doubts_on_the_cross_section": "An attractive centre often captures much faster through its hydrogen-like states.", "direct_multiphonon_cross_section_at_300_K_cm²": {"HSE06": 9.3e-20, "DD-r²SCAN": 2.2e-21, "HISS": 1.9e-22, "r²SCAN": 3.5e-16}, "its_range_among_the_hybrids_in_decades": 2.7, "in_HSE06": {"coupling_eV_per_u½Å": 0.024, "coupling_taken_at": "C_O–Ti_Hf(0)", "Sommerfeld_factor_at_300_K": 9.0, "coefficient_at_300_K_cm³_per_s": 6.8e-13, "cross_section_cm²": {"150 K": 2.1e-20, "450 K": 5.9e-19}, "its_activation_energy_near_300_K_eV": 0.1}}, "agreement_between_methods": {"the_level_lies": {"in the gap's lower half": "HSE06, DD-r²SCAN, HISS and r²SCAN"}, "the_lower_barrier_on_the_curves_is": {"the hole's": "HSE06, DD-r²SCAN, HISS and r²SCAN"}, "the_electron's_capture_is": {"inverted": "HSE06, DD-r²SCAN, HISS and r²SCAN"}, "the_hole's_capture_is": {"inverted": "HSE06, DD-r²SCAN, HISS and r²SCAN"}, "range_of_λ_among_the_hybrids_as_percent_of_its_mean": 8}, "atoms_in_HSE06": {"orbital_that_takes_the_carrier": "By Löwdin's projections at x = 0.5 and one k-point, which can make like atoms differ, it has 56% on C1 (mostly p) and 13% on Ti1 (mostly d), and 1% on the half of the atoms that is furthest from the defect.", "bonds_and_near_distances_that_change_most_Å_from_0_to_-1": ["O6–Ti1 2.192 → 2.427", "O5–Ti1 2.148 → 2.295", "O2–Ti1 2.001 → 2.102", "C1–Ti1 1.995 → 1.894", "O4–Ti1 2.141 → 2.051", "Hf2–O7 2.241 → 2.151"], "columns": "atom | place at x = 0, in Å from the defect's middle | move to x = 1, in Å | moments at x = 0 and 1, in μB | Bader charges likewise", "nearest_atoms": ["C1 | -0.44 -0.82 -0.35 | 0.00 -0.07 0.01 | 0.00 0.54 | -0.99 -1.34", "Ti1 | 0.44 0.82 0.35 | 0.01 -0.20 0.02 | 0.00 0.13 | 2.29 2.20", "O1 | -0.91 1.64 1.56 | -0.02 -0.03 -0.01 | 0.00 0.00 | -1.34 -1.37", "O2 | 1.43 2.02 -0.91 | -0.01 -0.04 0.00 | 0.00 0.00 | -1.35 -1.38", "O3 | 2.05 -0.34 -0.35 | 0.11 0.01 0.00 | 0.00 0.04 | -1.32 -1.34", "O4 | 0.90 -0.30 2.12 | 0.02 0.00 0.03 | 0.00 0.01 | -1.33 -1.34", "O5 | 1.69 2.04 1.61 | 0.02 0.02 0.04 | 0.00 0.00 | -1.37 -1.37", "O6 | -1.15 1.61 -0.92 | -0.09 0.10 -0.06 | 0.00 0.03 | -1.34 -1.36", "Hf1 | -2.25 -2.11 0.37 | 0.01 0.04 -0.03 | 0.00 0.04 | 2.70 2.68", "Zr1 | 0.07 -2.04 -2.30 | -0.01 0.03 0.05 | 0.00 0.04 | 2.66 2.63", "O7 | -2.99 -0.39 -0.40 | -0.12 0.01 0.00 | 0.00 0.04 | -1.35 -1.38", "O8 | -1.19 -3.40 -0.95 | 0.00 -0.02 0.00 | 0.00 0.01 | -1.39 -1.39", "Hf2 | -4.84 0.65 0.34 | -0.02 0.00 -0.01 | 0.00 0.00 | 2.78 2.77"]}, "curves_in_HSE06": {"columns": "x | Q in u½Å | the cell's energy in eV above its own minimum, of C_O–Ti_Hf(0) | of C_O–Ti_Hf(-1). Brackets mark a point that the curve leaves out, as one charge's electrons are changing their state there or before it, and a dash one that wasn't obtained.", "points": ["-1.67 | -3.83 | 2.611 | (5.508)", "-1.25 | -2.86 | 1.412 | 4.040", "-0.83 | -1.91 | 0.611 | 2.673", "-0.42 | -0.95 | 0.147 | 1.584", "0.00 | 0.00 | 0.000 | 0.788", "0.25 | 0.57 | 0.051 | 0.442", "0.50 | 1.14 | 0.201 | 0.197", "0.75 | 1.72 | 0.446 | 0.049", "1.00 | 2.29 | 0.782 | 0.000", "1.87 | 4.28 | 2.615 | 0.602", "2.33 | 5.33 | 3.930 | 1.402", "2.80 | 6.42 | (5.472) | 2.599"]}, "host_crystal": {"primitive_cell_Å": ["0.0000 5.0511 0.0000", "-0.0077 0.0000 5.0781", "5.2654 0.0000 -0.0080"], "supercell_matrix": [[-2, 1, -1], [1, -2, -1], [-1, -2, 1]], "nearest_image_Å": 12.5, "means_over_directions_in_r²SCAN": {"optical_permittivity": 4.88, "static_permittivity": 23.6, "mean_longitudinal_optical_phonon_meV": 83}, "masses_of_one_band_and_valley_in_HSE06": {"electron": {"density_of_states": 1.8, "harmonic_mean": 1.8}, "hole": {"density_of_states": 2.5, "harmonic_mean": 1.7}}}, "notes_on_the_results": {"notes_with_values_in_HSE06_unless_they_name_another_method": ["This C_O–Ti_Hf(0) lies 0.80 eV above the lowest that was found at that charge, and so is metastable. The level between the two charges' lowest states is at 3.46 eV from the valence band's edge.", "C_O–Ti_Hf(0) is never the lowest charge (a negative U), by at least 0.16 eV: +2 and -2 are equal at 3.31 eV from the valence band's edge, though their lowest states and its own aren't all on one kind of site.", "At its own structure C_O–Ti_Hf(0) has a lower electronic state than the one whose values are given: by 0.06 eV in HSE06 (net spin 0 μB), 0.17 eV in DD-r²SCAN (net spin 0 μB), 0.10 eV in HISS (net spin 0 μB) and 0.11 eV in r²SCAN (net spin 0 μB).", "At the other charge's structure C_O–Ti_Hf(0) has a lower electronic state than the one whose values are given: by 0.13 eV in HSE06 (net spin 0 μB), 0.27 eV in DD-r²SCAN (net spin 0 μB), 0.20 eV in HISS (net spin 0 μB) and 0.19 eV in r²SCAN (net spin 0 μB).", "C_O–Ti_Hf(-1) is never the lowest charge (a negative U), by at least 0.31 eV: +2 and -2 are equal at 3.31 eV from the valence band's edge, though their lowest states and its own aren't all on one kind of site."]}, "run_times": ["HSE06 relaxation and search for lower electronic states in our DFT code, 4 runs (144 atoms): 30 to 170 s each on one H100.", "HSE06 in our DFT code: both charges' relaxations, the points of both curves, and the searches for lower electronic states (144 atoms): 444 s on one H100.", "HSE06 relaxation of the perfect supercell, and band edges in the primitive cell, in our DFT code (144 atoms): 24 s on one H200.", "HSE06 electron–phonon couplings with the band edges in our DFT code (144 atoms): 141 s on one H100.", "DD-r²SCAN in our DFT code: both charges' relaxations, the points of both curves, and the searches for lower electronic states (144 atoms): 445 s on one H100.", "DD-r²SCAN relaxation of the perfect supercell, and band edges in the primitive cell, in our DFT code (144 atoms): 24 s on one H200.", "HISS in our DFT code: both charges' relaxations, the points of both curves, and the searches for lower electronic states (144 atoms): 505 s on one H100.", "HISS relaxation of the perfect supercell, and band edges in the primitive cell, in our DFT code (144 atoms): 34 s on one H200.", "r²SCAN in our DFT code: both charges' relaxations, the points of both curves, and the searches for lower electronic states (144 atoms): 2,061 s on 32 vCPUs (Intel Xeon 6975P-C).", "r²SCAN relaxation of the perfect supercell, and band edges in the primitive cell, in our DFT code (144 atoms): 17 s on 32 vCPUs (AMD EPYC)."]}